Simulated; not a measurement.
{"formula": "BaTeO3", "space_group": "P2_1/m", "property": "point defect", "of": {"defect": "interstitial Ba"}, "method": {"name": "DD-RSH-CAM supercell at one k-point, with the atoms held where r²SCAN left them after a search in PBEsol, and corrected for its size", "program": "VASP 6.6.1, with our DFT code for the band gap and the permittivities, and pydefect 0.10.1 for the correction", "known_error": "This sort of defect wasn't checked systematically, but donors' levels deeper than 0.1 eV were 0.4 eV from measured ones on average, and anion vacancies' 0.2 eV."}, "notes": ["Charges from +2 to 0 were calculated, in a supercell of 60 atoms whose images lie 11.2 Å apart. There, at one mean-value k-point, away from Γ, VASP relaxed seven defect structures with PBEsol, and then, with r²SCAN, the best at each charge that the defect held. A relaxation stops, often at its first step in the second functional, once it is predicted to gain under 4 meV more in the first or 8 meV in the second, and that gain is counted. One that runs out of steps may have up to 50 meV left. The size correction (after Kumagai and Oba) uses a static permittivity of 8.9 to 19.6 by axis.", "VASP then ran DD-RSH-CAM on three of the defect's structures and on the perfect cell, with the atoms held. Those are the states that were stable in r²SCAN or might become so, and the hybrid hasn't tested any other charge. The valence-band top is the perfect cell's highest level, moved by r²SCAN's step from its k-point to the true top, and the gap of 5.1 eV is DD-RSH-CAM's by our DFT code. These values leave out spin–orbit coupling, which hardly changes the ground state's gap. DD-RSH-CAM's share of exact exchange falls from 100% at short range to 28% at long range, which is the inverse of the crystal's electronic permittivity, and is half way between at 0.4 Å.", "Only its likeliest places were calculated, so a lower one may have been missed. Only the nearest neighbours are listed, so longer bonds may be left out.", "In our tests on nine oxides of Zn, Cd or main-group metals, DD-RSH-CAM's gap was always wider than the measured one, by 0.7 eV on average. So this gap may be too wide, and levels may lie nearer one edge or both than is given.", "The remaining notes are on the crystal's structure and ground state.", "The gap in r²SCAN is typically 20 to 30% too narrow, by our tests."], "caution": "Some of these results are doubtful; see the notes after them.", "values": {"host_band_gap_eV": 5.08, "stable_charges": [2, 1, 0], "further_charges_may_be_stable": true, "transition_levels": [{"charges": "+2/+1", "above_valence_band_eV": 4.18, "below_conduction_band_eV": 0.9}, {"charges": "+1/0", "above_valence_band_eV": null, "below_conduction_band_eV": null}]}, "structure": {"cell": {"a": 4.638, "b": 5.937, "c": 7.102, "beta": 106.33}, "sites": [["Ba", "2e", 0.1608, 0.25, 0.3107], ["Te", "2e", 0.4292, 0.25, 0.8505], ["O", "2e", 0.8453, 0.25, 0.8872], ["O", "4f", 0.3223, 0.0123, 0.672]], "relaxed_in": "r²SCAN", "starting_structure": "a measured one from the Crystallography Open Database"}, "ground_state": {"method": "r²SCAN", "program": "our DFT code", "energy_above_hull_meV_per_atom": 0, "magnetic_order": "none"}, "repeats": [{"of": "the study of a defect in DD-RSH-CAM", "report": ["Where the record gives no value, any figure that this repeat has for it isn't a value either.", "Our DFT code repeated one DD-RSH-CAM run for each charge that counts, on the structure that was picked from VASP's runs, with its own PAW files. Counting from the valence-band top, it has (+2/+1) at 4.19 eV (4.18 eV); (+1/0) not settled (not settled). VASP's values are in brackets. The gap, the step from the supercell's k-point to the true valence-band top and the permittivity weren't repeated. Our DFT code's orbitals weren't examined, so VASP's runs decide which states count."], "run_times": {"this_calculation": ["Our DFT code, DD-RSH-CAM single point, 3 runs (1 k-point): from 4.2 min (61 atoms, charged cell) to 8.8 min (61 atoms, spin-polarised, charged cell) on 16 vCPUs (AMD EPYC), summing to 17 min.", "pydefect, finite-size charge corrections, 2 runs: 2 s each on 4 vCPUs (AMD EPYC).", "Our DFT code, r²SCAN single point with band energies (10 atoms, 108 k-points, bands at 26 k-points): 16 s on 4 vCPUs (AMD EPYC).", "Together these used 4.7 vCPU-hours."]}}], "notes_on_the_results": {"notes": ["As the Fermi level rises through the gap, the defect's charge goes from +2 to +1, then 0. (+2/+1) lies 4.18 eV above the valence-band top and 0.90 eV below the conduction-band bottom. (+1/0) isn't settled: at a charge of 0, a further electron may well be held like the one before it, but this method can't show by how much. It isn't known whether the defect can turn negative.", "Counting from the valence-band top, the study from r²SCAN's energies, in HSE06's gap of 3.9 eV, has (+2/+1) at 2.72 eV; (+1/0) not settled. That puts (+2/+1) 1.18 eV below HSE06's conduction-band bottom. That study's energy at a charge of +1 isn't plain r²SCAN's, whose self-interaction tends to spread a carrier. The trapped electron's energy is taken from its orbital, as calculated in the same structure without that carrier. Not all of that study's levels are settled.", "At a charge of +2, it has 7 O at 2.47 to 2.82 Å. At a charge of +1, with one unpaired electron and 43% of the atoms' spin on two Te and two O, it has 7 O at 2.48 to 2.84 Å.", "With self-interaction taken out, the study in r²SCAN traps an electron 1.18 eV from the conduction-band bottom, at a charge of +1. Methods can differ by half an eV or more on such a carrier, even on one structure."]}, "run_times": {"this_property": ["Our DFT code, r²SCAN DFPT permittivity and Born charges with their ground state (10 atoms, 48 k-points, further k-points of its own for the field's response): 20 s on 16 vCPUs (AMD EPYC).", "Our DFT code, RPA@r²SCAN dielectric matrix at one q-point with its ground state (10 atoms, 4 k-points, 783 empty bands, 150 eV screening cutoff): 14 s on 16 vCPUs (AMD EPYC).", "Our DFT code, DD-RSH-CAM single point (10 atoms, 36 k-points): 37 s on 16 vCPUs (AMD EPYC).", "Our DFT code, DD-RSH-CAM's screened stand-in single point with band energies (10 atoms, 36 k-points, bands at 4 k-points): 66 s on 16 vCPUs (AMD EPYC).", "Our DFT code, r²SCAN single point (10 atoms, 48 k-points): 10 s on 4 vCPUs (Intel Xeon 6975P-C).", "Our DFT code, HSE06 single point with band energies (10 atoms, 36 k-points, bands at 4 k-points): 57 s on 16 vCPUs (AMD EPYC).", "Our DFT code, r²SCAN single point with band energies (10 atoms, 108 k-points, bands at 4 k-points): 12 s on 4 vCPUs (AMD EPYC).", "Our DFT code, r²SCAN DFPT Γ-point phonons, permittivity and Born charges with their ground state (10 atoms, 48 k-points, further k-points of its own for the field's response): 4.5 min on 4 vCPUs (AMD EPYC 7R43).", "Our DFT code, r²SCAN DFPT Γ-point phonons with their ground state (10 atoms, 200 k-points): 18 s on 16 vCPUs (AMD EPYC 9R45).", "pydefect, finite-size charge corrections, 14 runs: 2 to 3 s each on 4 vCPUs, summing to 32 s.", "Its runs, timed or not, include those on the perfect crystal, and the semilocal search for the defect's structures."]}}